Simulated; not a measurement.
{"formula": "CrMoS4", "space_group": "P-6m2", "property": "magnetic ordering temperature, exchange couplings and magnons", "method": {"name": "r²SCAN linear response, with a classical Monte Carlo", "program": "The DFT code and UppASD 6.0.2"}, "notes": ["The spins are turned slightly, with all the electrons free to relax, and the energy is mapped on E = −Σ J e·e over pairs of unit vectors, so a positive J favours parallel spins.", "The model leaves out anisotropy, which can hold a collinear order against a small gain.", "The Curie–Weiss temperature is much rougher than an ordering temperature, and can have the wrong sign where couplings compete.", "A coupling's neighbours are the number of such pairs that an atom of its first site has, on average.", "The remaining notes are on the crystal's structure and ground state.", "r²SCAN+rVV10 can give a metal moments that are too large, or that the real one lacks, and can choose the wrong order."], "caution": "Some of these results are doubtful; see the notes after them.", "structure": {"cell": {"a": 3.154, "c": 12.312}, "sites": [["Cr", "1a", 0, 0, 0], ["Mo", "1b", 0, 0, 0.5], ["S", "2h", "1/3", "2/3", 0.1173], ["S", "2i", "2/3", "1/3", 0.3732]], "relaxed_in": "r²SCAN+rVV10", "starting_structure": "a calculated one from the Open Quantum Materials Database"}, "values": {"neel_temperature_K": null, "mean_field_temperature_K": null, "curie_weiss_temperature_K": -1190, "model_keeps_the_order": false, "magnon_bandwidth_meV": null, "mean_spins_with_what_they_induce_μB": {"Cr": 1.23}, "chief_couplings": [{"pair": "Cr–Cr", "distance_Å": 3.15, "neighbours": 2, "spins": "opposed", "J_meV": -74.7}, {"pair": "Cr–Cr", "distance_Å": 3.15, "neighbours": 4, "spins": "half opposed", "J_meV": -31.1}, {"pair": "Cr–Cr", "distance_Å": 5.46, "neighbours": 2, "spins": "opposed", "J_meV": -14.4}, {"pair": "Cr–Cr", "distance_Å": 5.46, "neighbours": 4, "spins": "parallel", "J_meV": -4.8}, {"pair": "Cr–Cr", "distance_Å": 6.31, "neighbours": 2, "spins": "opposed", "J_meV": 12.1}, {"pair": "Cr–Cr", "distance_Å": 6.31, "neighbours": 2, "spins": "parallel", "J_meV": -2.1}, {"pair": "Cr–Cr", "distance_Å": 6.31, "neighbours": 2, "spins": "opposed", "J_meV": 1.6}]}, "ground_state": {"method": "r²SCAN+rVV10", "program": "dft", "energy_above_hull_meV_per_atom": 95, "magnetic_order": "antiferromagnetic"}, "notes_on_the_results": {"notes": ["In this calculation it is an insulator, with a gap of 0.10 eV. That is judged on a k-mesh, between whose points so narrow a gap may close.", "All of one atom's couplings add up to: Cr +146 meV. In such a sum each counts as positive where it favours this order. The model fades them out between 7 and 14 Å, and each sum is of the faded ones, though the chief couplings are given whole. Pairs that the crystal's symmetry relates have different couplings in this order, which no Heisenberg model on a rigid lattice would give. The couplings are therefore averaged, and then add up to: Cr +64.7 meV. In the model, parallel spins lie 186 meV per spin above this order, with the structure held.", "Cooled in UppASD, the model ends in a spiral or canted state, 34 meV per spin below this order. That gain is 51.3% of the cooled state's energy. In that state the Cr–Cr pairs at 3.15 Å that are parallel in this order have a mean cosine of −1.00, and the Cr–Cr pairs at 3.15 Å that are opposed in this order have a mean cosine of 0.00. That is for the averaged couplings. With those that were calculated, a small turn lowers this order's energy markedly, so a canted state or another order may lie lower.", "In a classical Monte Carlo (UppASD) the cooled state orders at 189 K, against 514 K in mean field. Since that state isn't the collinear order that was calculated, neither of its temperatures is given as a value. Couplings from small turns may not hold so far from the calculated order, so they suggest only that turning some spins would lower it. In one direction its order has next to no stiffness, since its layers or chains are hardly coupled or since couplings cancel, and a lone layer or chain of such spins never quite orders. So the Monte Carlo's figure is only an estimate: the temperature at which the order spreads across the finite sample that was simulated, or across one of its layers. Whether and where the real crystal orders would depend on its anisotropy and on quantum fluctuations, which are left out.", "The response is on a k-mesh of 216 points, with a smearing of 0.1 eV. The DFT code warned that this smearing is too wide for a gap on that mesh, so the couplings may be far from those at 0 K.", "The remaining notes are on the crystal's structure and ground state.", "A non-collinear magnetic order, of which none was calculated, is likely to be lower.", "The ground state's bands, in r²SCAN+rVV10, touch or overlap only slightly, and that functional can close a real gap."]}, "run_times": {"this_property": ["r²SCAN single point (24 atoms, 48 k-points, spin-polarised, light settings): 14 s on 16 vCPUs (AMD EPYC).", "r²SCAN single point with exchange couplings (24 atoms, 216 k-points, spin-polarised): 15 min on 16 vCPUs (Intel Xeon).", "UppASD, classical Heisenberg Monte Carlo temperature scan with the model's ground state (4 spins and 220 couplings per cell, supercells of some thousands of spins): 4.0 min on 2 vCPUs (AMD EPYC).", "Together these used 4.2 vCPU-hours."]}}